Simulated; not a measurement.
{"formula": "Mg2NiIrGe2", "space_group": "Ibam", "property": "Bader charges", "method": {"name": "r²SCAN, with Bader's analysis of the density", "program": "our DFT code", "known_error": "In our tests on over 100 crystals, our DFT code's and VASP's mean charges of an element differed by 0.01 e in the median, and by about 0.3 e at most, in perchlorates, where our DFT code's match a calculation with all the electrons."}, "notes": ["A Bader charge is not an oxidation state: in a salt it's usually smaller, and in an alloy it also counts how the atoms share the space.", "Our own script averages the atoms' charges, and gives any maximum of the density on a bond between two like atoms of a non-metal or metalloid to those atoms.", "Electrons between the atoms, as in an electride, count as an atom's unless the density has a maximum there.", "The values leave out spin–orbit coupling."], "values": {"mean_charges_e": {"Mg": 1.6, "Ni": -0.35, "Ir": -1.32, "Ge": -0.76}, "mean_basin_volumes_Å3": {"Mg": 6.3, "Ni": 13.9, "Ir": 22.0, "Ge": 24.9}}, "structure": {"cell": {"a": 5.546, "b": 12.32, "c": 5.749}, "sites": [["Mg", "8j", 0.2463, 0.3416, 0], ["Ni", "4a", 0, 0, 0.25], ["Ir", "4b", 0.5, 0, 0.25], ["Ge", "8j", 0.237, 0.1181, 0]], "relaxed_in": "r²SCAN", "starting_structure": "a calculated one from the Alexandria database"}, "ground_state": {"method": "r²SCAN", "program": "our DFT code", "energy_above_hull_meV_per_atom": 48, "magnetic_order": "none"}, "run_times": {"this_property": ["Our DFT code, r²SCAN single point with Bader charges (12 atoms, 480 k-points): 16 s on 16 vCPUs (AMD EPYC)."]}}